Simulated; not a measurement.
{"formula": "CH5MnO4P", "space_group": "Pnma", "property": "dielectric response", "method": {"name": "r²SCAN+rVV10 finite displacements for the vibrations and the Born charges, by forces and Berry phases, and HSE06 perturbation theory for the electronic permittivity, at 0 K, in its magnetic order and averaged over that order's domains", "program": "dft", "known_error": "In our tests of this method on magnetic insulators in which HSE06 gave a value, most of them with a U, the electronic permittivity was typically 5% from the measured one (12 crystals, whose mean errors reached 10%), and the static one typically 7% (15, many measured at room temperature, whose mean errors reached 21%), but no tested crystal was molecular or hydrogen-bonded or was made of layers or chains."}, "notes": ["Perturbation theory here doesn't take r²SCAN with spin, so the electronic permittivity is HSE06's, on the same structure.", "Harmonic stretches of bonds to H lie several per cent above the real ones.", "Any group that turns in the real crystal, and would add to the static permittivity, is held here in one orientation.", "The indices and the reflectance, at normal incidence, hold well below the gap and above the vibrations, and the polarisability is by Clausius and Mossotti's relation. A single permittivity is a mean over directions, and the single index and the reflectance follow from the mean electronic permittivity. The principal indices are listed lowest first, and the birefringence is their spread.", "Tensors have x along a and y in the plane of a and b, and a Born tensor is that of the atom at its site's listed position, with a row for each direction of the field. An element's sites are numbered in the structure's order.", "The listed frequencies are harmonic, at Γ and transverse, with each degenerate set given once. Stability away from Γ wasn't calculated.", "The remaining notes are on the crystal's structure and ground state.", "Without a U, the gap in r²SCAN+rVV10 of a compound with moments on an open d shell can be several times too narrow.", "r²SCAN+rVV10 can choose the wrong magnetic order, or give one to a crystal that really has none."], "caution": "Some of these results are doubtful; see the notes after them.", "values": {"static_permittivity": 5.11, "electronic_permittivity": 2.47, "ionic_permittivity": 2.64, "refractive_index": 1.57, "principal_refractive_indices": [1.556, 1.574, 1.585], "birefringence": 0.029, "reflectance_below_the_gap": 0.049, "electronic_polarisability_Å3_per_formula_unit": 9.28, "static_permittivity_tensor": [[3.72, 0, 0], [0, 6.05, 0], [0, 0, 5.55]], "electronic_permittivity_tensor": [[2.42, 0, 0], [0, 2.48, 0], [0, 0, 2.51]], "born_charges_e": [{"site": "Mn", "mean": 2.27, "tensor": [[1.93, 0, -0.06], [0, 2.45, 0], [0.09, 0, 2.42]]}, {"site": "H1", "mean": 0.04, "tensor": [[0.08, 0, -0.09], [0, 0.13, 0], [-0.12, 0, -0.07]]}, {"site": "H2", "mean": 0.05, "tensor": [[0.06, -0.07, -0.03], [-0.09, -0.02, -0.06], [-0.03, -0.07, 0.1]]}, {"site": "H3", "mean": 0.55, "tensor": [[0.39, -0.04, -0.05], [-0.07, 0.67, 0.18], [-0.09, 0.15, 0.6]]}, {"site": "C", "mean": -0.43, "tensor": [[-0.71, 0, -0.1], [0, -0.26, 0], [-0.06, 0, -0.32]]}, {"site": "P", "mean": 3.09, "tensor": [[2.82, 0, -0.04], [0, 3.14, 0], [-0.21, 0, 3.33]]}, {"site": "O1", "mean": -1.04, "tensor": [[-0.98, 0, -0.16], [0, -1.11, 0], [-0.16, 0, -1.02]]}, {"site": "O2", "mean": -1.63, "tensor": [[-1.29, 0, -0.44], [0, -1.15, 0], [-0.52, 0, -2.44]]}, {"site": "O3", "mean": -1.75, "tensor": [[-1.37, 0.45, -0.2], [0.48, -2.24, 0.19], [-0.26, 0.19, -1.65]]}], "infrared_active_frequencies_cm-1": [85, 105, 107, 130, 144, 159, 161, 170, 190, 210, 219, 219, 232, 279, 285, 300, 306, 320, 345, 361, 364, 473, 504, 511, 532, 555, 719, 729, 743, 769, 787, 880, 894, 894, 967, 974, 1000, 1090, 1105, 1313, 1318, 1423, 1434, 1434, 1598, 1603, 3034, 3034, 3130, 3131, 3131, 3566, 3570, 3612], "permittivity_that_each_adds": [0.1, 0.0, 0.14, 0.0, 0.12, 0.55, 0.07, 0.0, 0.01, 0.37, 0.08, 0.04, 0.05, 0.0, 0.03, 0.0, 0.11, 0.18, 0.05, 0.01, 0.03, 0.04, 0.11, 0.01, 0.07, 0.0, 0.08, 0.0, 0.01, 0.02, 0.0, 0.0, 0.0, 0.0, 0.06, 0.14, 0.01, 0.1, 0.0, 0.01, 0.0, 0.0, 0.0, 0.0, 0.01, 0.0, 0.0, 0.0, 0.0, 0.0, 0.0, 0.01, 0.0, 0.01], "other_optical_frequencies_cm-1": [19, 22, 42, 78, 102, 109, 119, 120, 121, 126, 129, 136, 149, 152, 158, 168, 181, 184, 211, 213, 215, 222, 223, 225, 227, 235, 240, 243, 281, 281, 299, 313, 314, 317, 323, 347, 363, 364, 366, 368, 468, 471, 476, 508, 527, 531, 556, 724, 739, 747, 747, 749, 782, 786, 864, 864, 880, 883, 884, 973, 992, 993, 1000, 1004, 1090, 1104, 1296, 1296, 1424, 1440, 1440, 1464, 1464, 1598, 1603, 3038, 3039, 3126, 3126, 3130, 3133, 3133, 3565, 3569, 3612, 3613, 3613], "highest_polar_longitudinal_frequency_cm-1": 3632}, "structure": {"cell": {"a": 16.972, "b": 5.778, "c": 4.82}, "sites": [["Mn", "4c", 0.2359, 0.25, 0.1777], ["H", "4c", 0.4645, 0.25, 0.0321], ["H", "8d", 0.018, 0.5969, 0.2178], ["H", "8d", 0.1472, 0.116, 0.7302], ["C", "4c", 0.4547, 0.25, 0.8084], ["P", "4c", 0.3513, 0.25, 0.7391], ["O", "4c", 0.1443, 0.25, 0.8525], ["O", "4c", 0.3381, 0.25, 0.4285], ["O", "8d", 0.186, 0.5362, 0.3839]], "relaxed_in": "r²SCAN+rVV10", "starting_structure": "a calculated one from the Materials Project"}, "ground_state": {"method": "r²SCAN+rVV10", "program": "dft", "energy_above_hull_meV_per_atom": 40, "magnetic_order": "antiferromagnetic"}, "notes_on_the_results": {"notes": ["Light that passes straight through the layers has indices of 1.574 and 1.585, which differ by 0.012.", "For a field straight across the layers the static permittivity is 3.72. Of the 2.64 that the ions add to the mean permittivity, 0.55 comes from the vibration at 159 cm⁻¹ (kinetic energy 49% O and 45% Mn) and 0.37 from that at 210 cm⁻¹ (47% Mn, 31% O and 16% P). The lowest vibration that adds 0.1 or more is at 107 cm⁻¹ (34% O, 28% Mn, 26% C and 12% H), and adds 0.14. The polar vibrations' mean frequency, weighted by what each adds and taken over inverse squares, is 206 cm⁻¹. That leaves out those under 107 cm⁻¹, which together add only 0.10.", "The lowest optical vibration's kinetic energy is 45% O, 33% Mn and 18% P, and the highest one's 92% H.", "The lowest frequency is too near zero to tell whether the crystal would distort, since for such a vibration a real one under 20 cm⁻¹ can't be told from an imaginary one.", "The structure's symmetry forbids piezoelectricity.", "For comparison, the crystal was relaxed again and calculated wholly in PBEsol, with a U of 3.9 eV on Mn, without dispersion forces. Its volume there is 10.8% larger. Its gap on the k-mesh is then 3.99 eV. That gives a mean electronic permittivity of 2.47 and a static one of 4.90, with the lowest vibration at 9 cm⁻¹. That relaxation, and any run in PBEsol with phonons or Berry phases, count in this record's times, but not in its values.", "The remaining notes are on the crystal's structure and ground state.", "The crystal's relaxation began in space group Pna2_1 with 48 atoms in the primitive cell, and ended within 0.03 Å of the higher symmetry of space group Pnma."]}, "run_times": {"this_property": ["r²SCAN+rVV10 finite-difference Γ-point phonons with their ground state (48 atoms, 18 k-points, spin-polarised): 49 min on 16 vCPUs (Intel Xeon).", "r²SCAN+rVV10 single point with Berry-phase polarisation, 73 runs (48 atoms, 40 k-points, spin-polarised): 18 to 57 s each on 16 vCPUs, summing to 40 min.", "HSE06 single point (48 atoms, 9 k-points, spin-polarised): 64 s on 16 vCPUs (Intel Xeon).", "HSE06 DFPT permittivity and Born charges with their ground state (48 atoms, 9 k-points, further k-points of its own for the field's response, spin-polarised): 3.9 min on 32 vCPUs (AMD EPYC).", "PBEsol+U single point (48 atoms, 18 k-points, spin-polarised): 27 s on 4 vCPUs (AMD EPYC).", "PBEsol+U relaxation, 3 runs (48 atoms, spin-polarised): from 19 s (18 k-points, 2 steps) to 71 s (18 k-points, 17 steps) on 16 vCPUs (AMD EPYC), summing to 2.2 min.", "PBEsol+U single point with band energies, 3 runs (48 atoms, 100 k-points, spin-polarised): from 39 s (bands at 8 k-points) to 57 s (bands at 43 k-points) on 16 vCPUs (AMD EPYC), summing to 2.5 min.", "PBEsol+U DFPT Γ-point phonons, permittivity and Born charges with their ground state (48 atoms, 18 k-points, further k-points of its own for the field's response, spin-polarised): 7.2 min on 16 vCPUs (Intel Xeon).", "Together these used 29 vCPU-hours."]}}